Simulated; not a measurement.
{"formula": "PdAg", "space_group": "I4_1/amd", "property": "orbital make-up of the electronic states", "method": {"name": "r²SCAN, with Löwdin's projections of the states", "program": "our DFT code", "known_error": "In our tests on 61 crystals, our DFT code and VASP agreed within 0.05 eV on a centre and 1 point on a share nine times in ten, but another choice of orbitals often changes a share by 10 to 60% of itself, and typically moves a centre by 0.1 eV, or by 0.3 for an early metal's d and 0.7 for a metal's p."}, "notes": ["Our DFT code projects the states on free atoms' orbitals, made orthogonal by Löwdin's method, and our own script averages over energy, so counts and shares are approximate.", "A shell's centre is the mean energy of the middle 80% of its filled states, over all its element's atoms, and its marks are the means around their 10% and 90% points. Its count includes its share of the bonds, so a formally empty shell has one too.", "Energies are from the Fermi level, and states are counted down to −12 eV. A shell may have gaps between its marks, so its centre is a mean and needn't be a level. Weight in a distant band can pull a mark far out, and the centre too.", "Densities of states are of both spins, and are converged to about 5%, except beside narrow peaks and in dips. Those at the Fermi level are averaged over about 0.1 eV, so beside a steep edge they take in its tail."], "caution": "Some of these results are doubtful; see the notes after them.", "values": {"filled_shells": {"Pd 4d": {"electrons_per_atom": 9.5, "centre_eV": -2.03, "lower_mark_eV": -4.4, "upper_mark_eV": -0.6}, "Ag 4d": {"electrons_per_atom": 9.8, "centre_eV": -4.33, "lower_mark_eV": -5.5, "upper_mark_eV": -2.2}}, "states_at_the_fermi_level_per_eV_per_atom": 0.27, "mean_states_per_eV_per_atom_in_ranges_from_the_fermi_level": {"−1.5 to 0 eV": 1.36, "−0.3 to 0 eV": 0.23, "0 to 0.3 eV": 0.33, "0 to 1.5 eV": 0.28}, "shares_at_the_fermi_level_percent": {"Pd 4d": 54, "Ag 4d": 7, "the rest": 40}, "states_at_the_fermi_level_per_eV_per_atom_of_its_element": {"Pd 4d": 0.29, "Ag 4d": 0.035}}, "structure": {"origin_choice": 2, "cell": {"a": 4.005, "c": 7.981}, "sites": [["Pd", "4a", 0, 0.75, 0.125], ["Ag", "4b", 0, 0.25, 0.375]], "relaxed_in": "r²SCAN", "starting_structure": "a calculated one from the Alexandria database"}, "ground_state": {"method": "r²SCAN", "program": "our DFT code", "energy_above_hull_meV_per_atom": 0, "magnetic_order": "none"}, "notes_on_the_results": {"notes": ["Within 1.5 eV of the Fermi level the density of states, per eV and atom and averaged over about 0.1 eV, is highest (2.15) at −0.55 eV. It stays above half of that from −2.83 to −0.38 eV, which reaches beyond those 1.5 eV. Within 1.5 eV of the Fermi level it is lowest (0.20) at −0.10 eV.", "The rest of the states lies in shells that aren't named, such as most elements' outer s, or in no orbital, as between the atoms. At the Fermi level it is so large that the named shells are a poor description. Most metals' empty p shells aren't projected on, so their neighbours' counts and shares take in part of that weight."]}, "run_times": {"this_property": ["Our DFT code, r²SCAN single point with density of states (4 atoms, 10×10×10 k-mesh, 18×18×18 k-mesh for the density of states): 27 s on 4 vCPUs (Intel Xeon)."]}}